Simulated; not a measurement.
{"property": "how strain changes a hop's barrier", "host": "zinc-blende GaP", "formula": "GaP", "defect": "S on a site of P paired with a vacancy of P", "symbol": "S_P–v_P", "method": "Plane-wave PAW DFT, in a supercell of 256 sites with one k-point away from Γ, Gaussian smearing of 0.01 eV and no symmetry, at 0 K and without vibrations, dispersion or spin–orbit coupling. The starts are the lowest form and the highest saddle of the lowest path for long-range travel that a search with elastic bands had found in r²SCAN, without strain and with an older build. That path keeps the vacancy within 5.4 Å of the guest. r²SCAN relaxed the atoms to 0.005 eV/Å without strain, and to 0.01 at each strain of the series. The saddle, to twice those forces, came from a minimum-mode search that tested its curvature and order once but not its ends, and was mostly followed by relaxations across that mode and our own Newton steps along it. HSE06 and PBEsol each moved the atoms again, without strain. Each method has its own lattice and elastic constants, and its cutoff's middle is 450 eV in r²SCAN, 390 eV in HSE06 and 390 eV in PBEsol. Each relaxed cell was searched for lower electronic states. A strained one starts from the unstrained structure and magnetic order, so another form may come lower under strain. Dipoles come from the stress less the perfect supercell's, averaged over the defect's own symmetry. Charged formation energies have Kumagai and Oba's correction, with r²SCAN's static permittivity and its slope in the strain. Their dipoles take the band edge's own slope, in place of the program's estimated offset. A barrier is a plain difference of energies.", "known_error": "This kind missed its check against measurements. The main methods missed five measured migration volumes, all small, by 93% of their mean size on average. Only one was in a host with a gap, germanium, where r²SCAN has the right sign but over twice the size. No saddle's anisotropy was checked. A migration volume can depend on the supercell's size, mostly in oxides and Ge. In r²SCAN a larger supercell changed 13 of 77 migration volumes by over 10% and 0.5 Å³, with a median of 19% among those. Ten of them were among the 32 in oxides, and two among the five in Ge.", "definitions": "Strain and stress are positive in tension. The conventional cell's a lies along x and its b in the plane of x and y, and tensors are listed as xx, yy, zz, yz, xz and xy. The elastic dipole is minus the formation energy's slope in the strain, with the atoms' chemical potentials fixed. The relaxation volume is that energy's slope in the pressure, where 1 Å³ is 6.24 meV/GPa. It's the crystal's change of volume at a fixed number of sites. An atom's listed neighbours are only its nearest, and may leave out bonds that are over about a tenth longer. So these volumes and the series leave out the new site that a vacancy's atom may take elsewhere, which its formation volume and enthalpy would include. A charged defect's values depend on where its electrons go, and have the Fermi level tied to the valence band's top unless they name the conduction band. Where a strain splits either edge, dipoles and slopes take its mean. The barrier is the saddle's energy over the lowest form's, which needn't lie beside it, and leaves out the defect's formation. The migration dipole is the saddle's less the mean over the lowest form's orientations, and a positive migration volume means that pressure raises the barrier. Under biaxial strain the crystal is a film on the named plane with a free face, and under uniaxial stress a bar along the named direction with free sides, both by linear elasticity. Slopes are for the printed orientation under each equivalent plane or direction. The series takes at each sign the one that lowers the energy most, as if the defect could turn, and does so for the form and the saddle separately, so it gives the easiest copy of this hop, which needn't be enough for long-range travel. The barrier's slopes hold only while a strain splits the lowest form's orientations by less than kT.", "notes": ["Another saddle on the path lay within 0.15 eV of this one, and could become the highest under strain.", "This charge needn't be the stable one at a given Fermi level.", "At a biaxial strain of -2% in r²SCAN, the lowest form may have changed its form, as an atom moved 0.41 Å."], "host_crystal": {"space_group": "F-43m", "a_b_c_Å": {"r²SCAN": [5.452, 5.452, 5.452], "HSE06": [5.465, 5.465, 5.465], "PBEsol": [5.438, 5.438, 5.438]}, "volume_per_atom_Å3": {"r²SCAN": 20.26, "HSE06": 20.4, "PBEsol": 20.1}, "bulk_modulus_GPa": {"r²SCAN": 88, "HSE06": 88, "PBEsol": 85}, "elastic_constants_in_r²SCAN_GPa": {"C11": 142, "C12": 61, "C44": 73}, "band_gap_eV": {"r²SCAN": 1.85, "HSE06": 2.27, "PBEsol": 1.46}, "gap_under_pressure_meV_per_GPa": {"r²SCAN": -19.1, "HSE06": -20.1, "PBEsol": -21.1}}, "lowest_form": {"charge": -2, "net_spin_μB": 0, "structure_in_r²SCAN": {"point_group_within_0.04_Å": "m", "in_words": "One S has 3 Ga at 2.35 to 2.36 Å, and lies on a site of P, which in the perfect crystal has 4 neighbours at a mean 2.36 Å. One Ga has 3 Ga at 2.37 to 2.38 Å, and lies on a site of P, which in the perfect crystal has 4 neighbours at a mean 2.36 Å. A site of Ga, which in the perfect crystal has 4 neighbours at a mean 2.36 Å, is empty, with 2 P at 2.13 Å, 1 Ga at 2.30 Å and 1 S at 2.40 Å from its middle.", "nearest_atoms_Å": ["S -1.36 -1.36 -0.52", "Ga 1.35 1.36 -0.38", "P 1.31 -1.19 2.08", "P -1.19 1.31 2.08", "Ga -2.75 -0.01 -1.85", "Ga -0.01 -2.75 -1.85", "Ga -2.71 -2.71 0.86", "Ga 2.70 2.70 1.03", "Ga -0.10 2.67 -1.73", "Ga 2.67 -0.10 -1.73"]}, "Bader_charges_and_volumes_in_r²SCAN": "S -0.93 e and 28.1 Å³; Ga +0.16 e and 22.5 Å³; the perfect host's Ga +0.92 e and 14.7 Å³; the perfect host's P -0.92 e and 25.8 Å³", "elastic_dipole_eV": {"r²SCAN": [-2.1, -2.1, -4.2, 5.9, 5.9, -3.7], "HSE06": [-1.8, -1.8, -3.9, 5.9, 5.9, -3.6], "PBEsol": [-5.4, -5.4, -8.4, 6.8, 6.8, -3.4]}, "relaxation_volume_Å3": {"r²SCAN": -5.1, "HSE06": -4.5, "PBEsol": -12.1}, "relaxation_volume_with_the_Fermi_level_at_the_conduction_band_Å3": {"r²SCAN": 1.0, "HSE06": 2.0, "PBEsol": -5.3}}, "saddle": {"charge": -2, "net_spin_μB": 0, "structure_in_r²SCAN": {"point_group_within_0.04_Å": "1", "in_words": "One S has 4 Ga at 2.41 to 2.48 Å, and lies on a site of P, which in the perfect crystal has 4 neighbours at a mean 2.36 Å. One Ga lies between the sites, with 2 P at 2.28 to 2.36 Å, 1 Ga at 2.48 Å and 1 S at 2.48 Å. One Ga lies between the sites, with 1 P at 2.48 Å, 2 Ga at 2.61 to 2.64 Å and 2 P at 2.77 to 2.84 Å. A site of Ga, which in the perfect crystal has 4 neighbours at a mean 2.36 Å, is empty, with 1 P at 2.16 Å, 1 P at 2.39 Å and 1 S at 2.44 Å from its middle. A site of P, which in the perfect crystal has 4 neighbours at a mean 2.36 Å, is empty, with 2 Ga at 2.09 to 2.15 Å from its middle. A site of Ga, which in the perfect crystal has 4 neighbours at a mean 2.36 Å, is empty, with 3 P at 2.14 to 2.27 Å from its middle. The host's other largest moves are P by 0.82 Å, Ga by 0.37 Å, Ga by 0.36 Å and Ga by 0.32 Å.", "nearest_atoms_Å": ["S -2.15 -1.46 -0.24", "Ga -1.46 -0.56 1.98", "Ga 1.60 0.85 -1.07", "Ga -0.50 2.37 -1.59", "P 3.22 -1.23 -0.25", "P 0.69 -1.24 -2.78", "Ga 2.09 2.40 0.97", "P -1.56 1.72 2.00", "P 3.28 1.37 -2.82", "P 0.65 -1.44 2.56", "Ga -3.51 -2.86 1.18", "Ga -3.48 -0.02 -1.65", "Ga -0.64 -2.77 -1.66", "Ga -3.25 -0.33 3.68"]}, "Bader_charges_and_volumes_in_r²SCAN": "S -0.97 e and 27.0 Å³; Ga +0.60 e and 16.3 Å³; Ga +0.55 e and 19.9 Å³", "elastic_dipole_eV": {"r²SCAN": [-5.9, -3.3, -6.2, -9.3, 10.8, 10.8], "HSE06": [-5.7, -3.4, -6.0, -9.0, 10.6, 10.8], "PBEsol": [-7.4, -5.9, -7.8, -7.9, 10.0, 9.1]}, "relaxation_volume_Å3": {"r²SCAN": -9.3, "HSE06": -9.2, "PBEsol": -13.3}, "relaxation_volume_with_the_Fermi_level_at_the_conduction_band_Å3": {"r²SCAN": -3.2, "HSE06": -2.8, "PBEsol": -6.5}}, "hop": {"largest_moves_between_its_ends": "P by (1.0, 0.7, -1.0) Å, S by (-0.7, -0.7, 0.7) Å and Ga by (0.1, 0.6, 0.6) Å", "barrier_eV": {"r²SCAN": 3.02, "HSE06": 3.01, "PBEsol": 2.47}, "migration_dipole_eV": {"r²SCAN": [-3.1, -0.5, -3.4, -9.3, 10.8, 10.8], "HSE06": [-3.2, -0.9, -3.5, -9.0, 10.6, 10.8], "PBEsol": [-0.9, 0.5, -1.3, -7.9, 10.0, 9.1]}, "migration_volume_Å3": {"r²SCAN": -4.2, "HSE06": -4.7, "PBEsol": -1.1}, "slopes_of_the_barrier": {"meV_per_%_of_biaxial_strain": {"(0 0 1)": {"r²SCAN": 7, "HSE06": 11, "PBEsol": -8}, "(0 1 0)": {"r²SCAN": 60, "HSE06": 60, "PBEsol": 28}, "(1 0 0)": {"r²SCAN": 13, "HSE06": 17, "PBEsol": 0}}, "meV_per_%_of_strain_under_uniaxial_stress": {"[1 1 0]": {"r²SCAN": -107, "HSE06": -105, "PBEsol": -97}, "[1 -1 0]": {"r²SCAN": 113, "HSE06": 116, "PBEsol": 89}, "[1 0 -1]": {"r²SCAN": 139, "HSE06": 138, "PBEsol": 116}, "[0 1 1]": {"r²SCAN": 101, "HSE06": 100, "PBEsol": 81}, "[0 1 -1]": {"r²SCAN": -88, "HSE06": -84, "PBEsol": -81}, "[1 0 1]": {"r²SCAN": -80, "HSE06": -80, "PBEsol": -89}}}, "classical_rates_with_an_assumed_prefactor_of_1e13_per_s": {"at_400_°C": {"log10_of_hops_per_s": {"r²SCAN": -9.6, "HSE06": -9.6, "PBEsol": -5.5}, "factor_at_1_GPa_of_pressure": {"r²SCAN": 1.6, "HSE06": 1.7, "PBEsol": 1.1}, "range_of_the_methods_in_decades": 4.1}}}, "agreement_of_the_methods": "Each of the defect's volumes and slopes has 3 methods. Of the 14 that aren't close to zero, they differ on the sign of 3 (the volume of the lowest form at the conduction band, the biaxial slope for the barrier on (0 0 1) and the biaxial slope for the barrier on (1 0 0)), and their range is a median 42% of the largest size.", "series_in_r²SCAN": {"hydrostatic_pressure": {"volume_change_%": [-1.5, 0.0, 1.5], "pressure_GPa": [1.36, 0.0, -1.27], "lowest_form": {"mean_distance_from_S_to_its_3_nearest_Ga_Å": [2.346, 2.356, 2.365]}, "saddle": {"mean_distance_from_S_to_its_4_nearest_Ga_Å": [2.427, 2.442, 2.458], "mean_distance_from_an_empty_site_of_P_to_its_neighbours_less_any_that_has_left_its_site_Å": [2.093, 2.121, 2.153]}, "barrier_eV": [2.988, 3.021, 3.057]}, "biaxial_strain_on_(0 0 1)_unless_another_is_named": {"strain_%": [-2.0, -1.0, 0.0, 1.0, 2.0], "stress_GPa": [-3.24, -1.57, 0.0, 1.46, 2.83], "volume_change_per_unit_strain": 1.15, "lowest_form": {"plane": ["(0 1 0)", "(0 1 0)", null, "(0 0 1)", "(0 0 1)"], "mean_distance_from_S_to_its_3_nearest_Ga_Å": [2.34, 2.348, 2.356, 2.362, 2.369]}, "saddle": {"plane": ["(0 1 0)", "(0 1 0)", null, "(0 0 1)", "(0 0 1)"], "mean_distance_from_S_to_its_4_nearest_Ga_Å": [2.414, 2.428, 2.442, 2.448, 2.455], "mean_distance_from_an_empty_site_of_P_to_its_neighbours_less_any_that_has_left_its_site_Å": [2.095, 2.108, 2.121, 2.149, 2.184]}, "barrier_eV": [2.985, 2.984, 3.021, 3.05, 3.069]}, "uniaxial_stress_along_[1 1 0]_unless_another_is_named": {"strain_%": [-1.0, 0.0, 1.0], "stress_GPa": [-1.52, 0.0, 1.45], "volume_change_per_unit_strain": 0.56, "lowest_form": {"direction": ["[1 0 -1]", null, "[0 1 1]"], "mean_distance_from_S_to_its_3_nearest_Ga_Å": [2.35, 2.356, 2.358]}, "saddle": {"direction": ["[1 0 -1]", null, "[1 1 0]"], "mean_distance_from_S_to_its_4_nearest_Ga_Å": [2.434, 2.442, 2.444], "mean_distance_from_an_empty_site_of_P_to_its_neighbours_less_any_that_has_left_its_site_Å": [2.126, 2.121, 2.141]}, "barrier_eV": [2.955, 3.021, 2.958]}}, "run_times": ["r²SCAN relaxation and search for lower states of the perfect supercell, in the DFT code (256 atoms): 176 s on 32 vCPUs (AMD EPYC).", "r²SCAN relaxation and search for lower states, in the DFT code (255 atoms): 266 s on 32 vCPUs (AMD EPYC 9755).", "r²SCAN relaxations and searches for lower states under strain of the perfect supercell, in the DFT code, 6 runs (256 atoms): 302 to 649 s each on 32 vCPUs (AMD EPYC).", "r²SCAN relaxations and searches for lower states under strain, in the DFT code (255 atoms): 2,247 s on 32 vCPUs (AMD EPYC 9755).", "r²SCAN saddle search and search for lower states, in the DFT code (255 atoms): 1,346 s on 32 vCPUs (AMD EPYC 9755).", "r²SCAN saddle searches and searches for lower states under strain, in the DFT code (255 atoms): 2,741 s on 32 vCPUs (AMD EPYC 9755).", "HSE06 relaxation and search for lower states of the perfect supercell, in the DFT code (256 atoms): 56 s on one H200.", "HSE06 relaxation and search for lower states, in the DFT code (255 atoms): 64 s on one H100.", "HSE06 saddle search and search for lower states, in the DFT code (255 atoms): 81 s on one H100.", "PBEsol relaxation and search for lower states of the perfect supercell, in the DFT code (256 atoms): 196 s on 16 vCPUs (AMD EPYC).", "PBEsol relaxation and search for lower states, in the DFT code (255 atoms): 505 s on 16 vCPUs (AMD EPYC 9755).", "PBEsol saddle search and search for lower states, in the DFT code (255 atoms): 434 s on 16 vCPUs (Intel Xeon 6975P-C)."]}